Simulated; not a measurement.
{"formula": "BaPd2As2", "space_group": "I4/mmm", "property": "phonon spectrum", "method": {"name": "harmonic phonons by finite displacements in r²SCAN", "program": "The DFT code for the forces and phonopy 4.13 for the interpolation, with our own scripts for the force constants and sums", "known_error": "In our tests on crystals that r²SCAN makes metals without moments, the entropy at 298 K was typically 2% from the measured one and at worst 13% too low (13 crystals), the highest optical frequency at Γ, without any longitudinal shift, typically 4% and at worst 14% (14), and the zone's boundary wasn't tested."}, "notes": ["The force constants are from frozen waves at 4 distinct wavevectors, on a superlattice that is at least 9 Å across.", "The electrons are smeared by 0.15 eV, which weakens any anomaly that comes from the Fermi surface.", "On a superlattice under 10 Å across the displacements may be off by 5% or more, since it has few of the long waves on which they rest.", "The sums over the modes are given whether or not the crystal survives to each temperature, and leave out anharmonicity, thermal expansion and the electrons' part.", "The k-points can move a metal's low modes far: in our tests a denser mesh raised one by half in one metal, and made a large imaginary one real in another.", "An instability that the Fermi surface causes between the calculated wavevectors could be missed, as could a weak one to a uniform strain.", "The Debye temperature is that of a Debye spectrum with the same mean frequency, and can lie far from the usual one, which rests on the sound waves.", "The dispersion's lines are in the reciprocal axes of the conventional cell, and run from Γ up to the wave that doubles the primitive cell. A point with * is interpolated, which is least sure for the lowest branches, and can make a real mode imaginary. On a superlattice under 10 Å across, a low mode with * can be off by half or more, as one was in our test of HfVGe.", "Wavevectors q are in the reciprocal axes of the conventional cell."], "structure": {"cell": {"a": 4.521, "c": 20.771}, "sites": [["Ba", "4e", 0, 0, 0.1239], ["Pd", "4c", 0, 0.5, 0], ["Pd", "4e", 0, 0, 0.3054], ["As", "4d", 0, 0.5, 0.25], ["As", "4e", 0, 0, 0.4337]], "relaxed_in": "r²SCAN", "starting_structure": "a calculated one from the Materials Project"}, "values": {"has_imaginary_modes": false, "highest_frequency_cm-1": 207, "optical_frequencies_at_gamma_cm-1": [63, 63, 66, 66, 82, 82, 84, 84, 96, 103, 103, 103, 105, 112, 121, 140, 141, 141, 160, 173, 173, 183, 184, 184, 190, 190, 193], "frequencies_at_zone_boundary_cm-1": {"q = (0, 0, 1)": [35, 35, 38, 38, 60, 62, 71, 71, 84, 84, 89, 89, 97, 97, 106, 108, 112, 123, 140, 140, 142, 165, 171, 174, 174, 183, 183, 190, 190, 207], "q = (1/2, 0, 1/2)": [63, 64, 67, 68, 68, 69, 74, 79, 81, 94, 95, 98, 101, 105, 110, 115, 118, 119, 135, 144, 145, 159, 172, 173, 174, 190, 190, 190, 193, 194], "q = (1/2, 1/2, 0)": [66, 82, 84, 84, 85, 85, 86, 87, 88, 90, 94, 101, 101, 102, 103, 115, 138, 138, 145, 145, 145, 146, 146, 147, 151, 187, 188, 189, 198, 199]}, "dispersion_cm-1": {"(ζ, 0, 0)": {"ζ = 0": [0, 0, 0, 63, 63, 66, 66, 82, 82, 84, 84, 96, 103, 103, 103, 105, 112, 121, 140, 141, 141, 160, 173, 173, 183, 184, 184, 190, 190, 193], "ζ = 1/2*": [62, 66, 67, 68, 68, 70, 74, 78, 82, 94, 95, 98, 102, 105, 110, 116, 118, 119, 135, 144, 145, 159, 172, 173, 174, 190, 190, 190, 193, 194], "ζ = 1": [35, 35, 38, 38, 60, 62, 71, 71, 84, 84, 89, 89, 97, 97, 106, 108, 112, 123, 140, 140, 142, 165, 171, 174, 174, 183, 183, 190, 190, 207]}, "(ζ, ζ, 0)": {"ζ = 0": [0, 0, 0, 63, 63, 66, 66, 82, 82, 84, 84, 96, 103, 103, 103, 105, 112, 121, 140, 141, 141, 160, 173, 173, 183, 184, 184, 190, 190, 193], "ζ = 1/4*": [55, 60, 64, 77, 78, 78, 79, 81, 84, 85, 99, 99, 101, 101, 105, 107, 111, 127, 138, 145, 146, 158, 158, 162, 180, 183, 186, 190, 194, 199], "ζ = 1/2": [66, 82, 84, 84, 85, 85, 86, 87, 88, 90, 94, 101, 101, 102, 103, 115, 138, 138, 145, 145, 145, 146, 146, 147, 151, 187, 188, 189, 198, 199]}, "(0, 0, ζ)": {"ζ = 0": [0, 0, 0, 63, 63, 66, 66, 82, 82, 84, 84, 96, 103, 103, 103, 105, 112, 121, 140, 141, 141, 160, 173, 173, 183, 184, 184, 190, 190, 193], "ζ = 1/2*": [19, 19, 32, 52, 52, 71, 71, 84, 84, 84, 85, 85, 101, 101, 105, 107, 112, 122, 141, 141, 141, 162, 173, 173, 176, 183, 183, 190, 190, 201], "ζ = 1": [35, 35, 38, 38, 60, 62, 71, 71, 84, 84, 89, 89, 97, 97, 106, 108, 112, 123, 140, 140, 142, 165, 171, 174, 174, 183, 183, 190, 190, 207]}}, "density_of_states": {"bin_width_cm-1": 20, "percent_of_modes": [0, 1, 4, 15, 20, 17, 6, 13, 8, 17, 0]}, "mean_frequency_cm-1": 121, "mean_frequency_by_element_cm-1": {"Ba": 95, "Pd": 108, "As": 147}, "debye_temperature_of_the_mean_frequency_K": 232, "widest_gap_cm-1": 0, "zero_point_energy_meV_per_atom": 22.5, "vibrational_free_energy_meV_per_atom": {"50 K": 22, "100 K": 16, "200 K": -9, "298 K": -46, "600 K": -203, "1000 K": -472}, "vibrational_entropy_J_per_K_mol_atoms": {"50 K": 5.6, "100 K": 16.3, "200 K": 31.2, "298 K": 40.7, "600 K": 57.9, "1000 K": 70.5}, "isochoric_heat_capacity_J_per_K_mol_atoms": {"50 K": 10.9, "100 K": 19.3, "200 K": 23.3, "298 K": 24.2, "600 K": 24.7, "1000 K": 24.9}, "isochoric_specific_heat_at_298_K_J_per_g_K": 0.242, "mean_on_site_force_constant_N_per_m": {"Ba": 79, "Pd": 84, "As": 103}, "rms_displacement_along_one_axis_at_298_K_Å": {"Ba": 0.089, "Pd": 0.097, "As": 0.089}, "rms_displacement_along_one_axis_at_0_K_Å": {"Ba": 0.037, "Pd": 0.041, "As": 0.042}, "rms_displacement_by_axis_at_298_K_Å": {"Ba": {"c": 0.091, "perpendicular to c": 0.087}, "Pd": {"c": 0.095, "perpendicular to c": 0.098}, "As": {"c": 0.085, "perpendicular to c": 0.091}}}, "measured": ["Measured on BaPd2As2 (ThCr2Si2-type tetragonal, I4/mmm): Debye temperature 144 K (single crystal, calorimetric, specific heat).", "Measured on BaPd2As2 (P4/mmm): heat capacity 124 J/(mol K) (300 K, relaxation calorimetry)."], "ground_state": {"method": "r²SCAN", "program": "dft", "energy_above_hull_meV_per_atom": 0, "magnetic_order": "none"}, "notes_on_the_results": {"notes": ["The zone's boundary is listed only where a wave doubles the cell. The softest mode there has 40% of its kinetic energy on Pd, 32% on As and 28% on Ba, and moves the atoms mostly perpendicular to c.", "The spectrum has no gap wider than 6 cm⁻¹."]}, "run_times": {"this_property": ["r²SCAN single point (10 atoms, 512 k-points): 24 s on 4 vCPUs (AMD EPYC).", "r²SCAN single point, 30 runs: from 36 s (10 atoms, 512 k-points) to 3.3 min (20 atoms, 256 k-points) on 16 vCPUs, summing to 39 min.", "phonopy, phonon spectrum and thermal properties from given force constants (10 atoms): 2 s on 4 vCPUs (Intel Xeon).", "phonopy, phonon density of states from given force constants (10 atoms): 1 s on 4 vCPUs (Intel Xeon).", "phonopy, phonon dispersion from given force constants (10 atoms): 1 s on 4 vCPUs (Intel Xeon).", "Together these used 10 vCPU-hours."]}}